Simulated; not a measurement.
{"formula": "RbZnRhF6", "space_group": "Imma", "property": "electric field gradients and quadrupole couplings", "method": {"name": "r²SCAN", "program": "dft", "known_error": "In our tests on 74 crystals, 83 quadrupole couplings of various elements lay typically 10% from the measured ones, and within 25% four times in five, though small ones can be far off."}, "notes": ["The gradients are for atoms at rest. Vzz is the tensor's principal value of largest size. A coupling is the size of eQVzz/h, for the isotope's tabulated quadrupole moment Q (Stone, IAEA, INDC(NDS)-0833, 2021). A site's number counts its element's sites in the structure's order.", "The remaining notes are on the crystal's structure and ground state.", "In our tests on compounds of Rh, Ir, Pd, Pt or Au with oxygen or a halogen, the gap in r²SCAN was typically 30 to 50% narrower than HSE06's, which may itself be too wide."], "structure": {"cell": {"a": 7.27, "b": 7.262, "c": 10.525}, "sites": [["Rb", "4e", 0, 0.25, 0.5988], ["Zn", "4c", 0.25, 0.25, 0.25], ["Rh", "4a", 0, 0, 0], ["F", "4e", 0, 0.25, 0.3174], ["F", "4e", 0, 0.25, 0.9233], ["F", "16j", 0.2024, 0.0462, 0.121]], "relaxed_in": "r²SCAN", "starting_structure": "a calculated one from the Alexandria database"}, "values": {"sites": {"Rb": {"Vzz_1e21_V_per_m2": -0.62, "asymmetry": 0.32, "isotope": "87Rb", "quadrupole_coupling_size_MHz": 2.0, "highest_NQR_line_MHz": 1.01}, "Zn": {"Vzz_1e21_V_per_m2": -4.21, "asymmetry": 0.12, "Vzz_axis": "towards a neighbouring F", "isotope": "67Zn", "quadrupole_coupling_size_MHz": 12.4, "highest_NQR_line_MHz": 3.72}, "Rh": {"Vzz_1e21_V_per_m2": 5.64, "asymmetry": 0.18}, "F1": {"Vzz_1e21_V_per_m2": 8.5, "asymmetry": 0.46}, "F2": {"Vzz_1e21_V_per_m2": 15.9, "asymmetry": 0.75}, "F3": {"Vzz_1e21_V_per_m2": 14.8, "asymmetry": 0.33}}}, "ground_state": {"method": "r²SCAN", "program": "dft", "energy_above_hull_meV_per_atom": 0, "magnetic_order": "none"}, "notes_on_the_results": {"notes": ["Among the atoms of Zn, Vzz lies along 2 different directions."]}, "run_times": {"this_property": ["r²SCAN single point with electric field gradients (18 atoms, 5×5×5 k-mesh): 23 s on 4 vCPUs (Intel Xeon)."]}}